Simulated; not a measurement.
{"formula": "RaTa2O6", "space_group": "Pbam", "property": "spin–orbit splittings at the band edges", "method": {"name": "r²SCAN with spin–orbit coupling", "program": "dft", "known_error": "In our tests on 11 semiconductors with no atom heavier than tellurium, r²SCAN's split-off energies were typically 5% under the measured ones (in Carrier and Wei, arXiv:cond-mat/0403409), while its gaps are usually too narrow, and its spin splittings have had only one test against measurement (Sakano et al., arXiv:1205.3005)."}, "notes": ["The bands, and so the gap, were made self-consistent with spin–orbit coupling, with no atom moved.", "The crystal has an inversion, which with time reversal keeps every level twofold, so no band's spins are split.", "Coordinates of k are in the reciprocal axes of the conventional cell.", "The remaining notes are on the crystal's structure and ground state.", "Nearly all the compounds of Ra from which the hull is built are copies of like elements' compounds, so a missing competing phase is likelier than usual.", "In a wide-gap oxide of Ti, V, Nb, Ta, Mo or W, the gap in r²SCAN is typically 0 to 15% below the measured edge of absorption, by our tests."], "structure": {"cell": {"a": 6.213, "b": 10.467, "c": 3.933}, "sites": [["Ra", "2a", 0, 0, 0], ["Ta", "4h", 0.0471, 0.3496, 0.5], ["O", "4g", 0.0788, 0.3442, 0], ["O", "4h", 0.1291, 0.7997, 0.5], ["O", "4h", 0.1913, 0.5337, 0.5]], "relaxed_in": "r²SCAN", "starting_structure": "a guess, made by putting other elements into another crystal's structure, with its cell estimated from like compounds, by learned potentials and a fit to DFT's volumes"}, "values": {"r²SCAN_gap_without_the_coupling_eV": 3.32, "r²SCAN_gap_with_the_coupling_eV": 3.3, "valence_top_at": "zone-boundary point k = (0, 0, 0.5)", "conduction_bottom_at": "Γ", "valence_spin_splitting_meV": 0, "valence_spin_splitting_coefficient_α_eV_Å": 0, "conduction_spin_splitting_meV": 0, "conduction_spin_splitting_coefficient_α_eV_Å": 0}, "ground_state": {"method": "r²SCAN", "program": "dft", "energy_above_hull_meV_per_atom": 0, "magnetic_order": "none"}, "notes_on_the_results": {"notes": ["Without the coupling, neither edge is a threefold level that lies clear of the other bands, so no split-off energy is given.", "The remaining notes are on the crystal's structure and ground state.", "The crystal's relaxation began in space group P2_1/c with 18 atoms in the primitive cell, and ended within 0.03 Å of the higher symmetry of space group Pbam."]}, "run_times": {"this_property": ["r²SCAN+SOC single point with band energies (18 atoms, 36 k-points, with a search for the band edges over many further k-points): 7.5 min on 16 vCPUs (Intel Xeon)."]}}